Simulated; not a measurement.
{"formula": "La3Au3Bi4", "space_group": "I-43d", "property": "point defect", "of": {"defect": "Au on La's site"}, "method": {"name": "HSE06 supercell at one k-point, with the atoms held where r²SCAN+rVV10 left them after a search in PBEsol, and corrected for its size", "program": "VASP 6.6.1, with our DFT code for the band gap and the permittivities, our DFT code for the step to the valence-band top, and pydefect 0.10.1 for the correction", "known_error": "This sort of defect wasn't checked systematically, but donors' levels deeper than 0.1 eV were 0.3 eV from measured ones on average, and anion vacancies' 0.5 eV. Any check of this hybrid's levels against measurement, here or in the notes, used r²SCAN's step from the supercell's highest filled level to the valence-band top. None was repeated with the hybrid's own step, which is used here. That step is calculated in our DFT code, and is taken to be the same in VASP."}, "notes": ["Charges from +2 to −4 were calculated, in a supercell of 60 atoms whose images lie 10.3 Å apart. There, at one mean-value k-point, away from Γ, VASP relaxed 24 defect structures with PBEsol, and then, with r²SCAN+rVV10, the best at each charge that the defect held. A relaxation stops, often at its first step in the second functional, once it is predicted to gain under 4 meV more in the first or 8 meV in the second, and that gain is counted. One that runs out of steps may have up to 50 meV left. The size correction (after Kumagai and Oba) uses a static permittivity of 34.", "The remaining notes are on the crystal's structure and ground state.", "The ground state's band edges weren't searched for again with spin–orbit coupling, so its gap with that may be too wide. The ground state's two gaps alone don't show whether spin–orbit coupling has inverted the bands.", "Without spin–orbit coupling, the gap in r²SCAN+rVV10 of a compound of Pb, Bi or Po can be far wider than the real one, as it is in PbTe and Bi₂Te₃.", "With spin–orbit coupling a gap in r²SCAN+rVV10 is usually too narrow, unless the bands are inverted, so it needn't be nearer the real one than the gap without."], "caution": "Some of these results are doubtful; see the notes after them.", "values": {"host_band_gap_eV": 0.77, "stable_charges": [0, -1, -2], "transition_levels": [{"charges": "0/-1", "above_valence_band_eV": null, "below_conduction_band_eV": null}, {"charges": "-1/-2", "above_valence_band_eV": null, "below_conduction_band_eV": null}]}, "structure": {"cell": {"a": 10.334}, "sites": [["La", "12a", 0.375, 0, 0.25], ["Au", "12b", 0.875, 0, 0.25], ["Bi", "16c", 0.0874, 0.0874, 0.0874]], "relaxed_in": "r²SCAN+rVV10", "starting_structure": "a calculated one from the Materials Project"}, "ground_state": {"method": "r²SCAN+rVV10", "program": "our DFT code", "energy_above_hull_meV_per_atom": 0, "magnetic_order": "none"}, "notes_on_the_results": {"notes": ["VASP then ran HSE06 on three of the defect's structures and on the perfect cell, with the atoms held. Those are the states that were stable in r²SCAN or might become so, with any other spin that lay lowest in PBEsol but that neither of the two could hold, and the hybrid hasn't tested any other charge. The valence-band top is the perfect cell's highest level, moved by HSE06's own step from its k-point to the true top, and the gap of 0.8 eV is HSE06's by our DFT code. These values leave out spin–orbit coupling, which narrows the ground state's gap by 0.20 eV. The step from the perfect cell's highest filled level to the valence-band top is 0.16 eV, by two HSE06 runs in our DFT code on r²SCAN+rVV10's structures: the perfect supercell at its one k-point, and the crystal's own cell on a k-mesh. Having only one k-point shifts that level, usually downwards through the exact exchange, and counting the step from it cancels that error.", "A carrier is widely spread in the hybrid. In so small a cell its exchange with itself and the size correction then make its level too deep, so that isn't settled. In our tests such acceptors came out 0.15 to 0.35 eV deeper than measured.", "As the Fermi level rises through the gap, the defect's charge goes from 0 to −1, then −2. (0/−1) isn't settled, and came out 0.17 eV above the valence-band top and 0.60 eV below the conduction-band bottom. (−1/−2) isn't settled, and came out 0.23 eV above the valence-band top and 0.55 eV below the conduction-band bottom. No positive state was found to be stable in the gap.", "Counting from the valence-band top, the study from r²SCAN+rVV10's energies, in the same gap, has (0/−1) at 0.14 eV; (−1/−2) at 0.20 eV.", "At a charge of −2, it has 4 Bi at 2.68 to 3.61 Å, 2 Au at 2.91 Å and 2 La at 3.15 to 3.20 Å, where La had 4 Au at 3.16 Å and 8 Bi at 3.53 to 3.62 Å (of which 2 Au are now 3.77 to 5.32 Å away and 4 Bi are now 4.41 to 5.45 Å away), and lies 2.2 Å off the site. At a charge of −1, with one unpaired electron and 33% of the atoms' spin on six Bi, it has 4 Bi at 2.68 to 3.61 Å, 2 Au at 2.90 Å and 2 La at 3.14 to 3.21 Å, where La had 4 Au at 3.16 Å and 8 Bi at 3.53 to 3.62 Å (of which 2 Au are now 3.77 to 5.32 Å away and 4 Bi are now 4.40 to 5.40 Å away), and lies 2.2 Å off the site. At a charge of 0, it has 4 Bi at 2.68 to 3.60 Å, 2 Au at 2.90 Å and 2 La at 3.12 to 3.22 Å, where La had 4 Au at 3.16 Å and 8 Bi at 3.53 to 3.62 Å (of which 2 Au are now 3.77 to 5.31 Å away and 4 Bi are now 4.39 to 5.35 Å away), and lies 2.2 Å off the site.", "At a charge of 0 and −1 a carrier has a wide orbital, which in so small a cell gains up to 0.08 eV too much by exchange with itself, so it may be bound that much less.", "Where Au has a partly filled d or f shell, its levels are less sure, since its structures and spins come from semilocal functionals, and a hybrid too can misplace such a shell. Much of the conduction-band bottom lies on La, whose 4f levels r²SCAN+rVV10 misplaces, so the defect's levels are less sure than usual.", "Each charge's spin was chosen at a k-point that splits degenerate levels, and in PBEsol unless another came close there, so a higher one may be the true one. At a charge of −2, −1 and 0 it has moved so far that it is really an interstitial beside a vacancy. Only the nearest neighbours are listed, so longer bonds may be left out.", "In r²SCAN another spin lay about as low at a charge of 0. The hybrid may not have been run with that spin, so such a charge may be more stable than it seems here."]}, "run_times": {"this_property": ["Our DFT code, r²SCAN single point, 2 runs (20 atoms): 20 s (3×3×3 k-mesh) and 44 s (5×5×5 k-mesh) on 4 vCPUs (AMD EPYC).", "Our DFT code, r²SCAN single point with band energies, 2 runs (20 atoms, 4×4×4 k-mesh): 18 s (bands at 20 k-points) and 32 s (bands at 28 k-points) on 16 vCPUs (AMD EPYC).", "Our DFT code, r²SCAN single point with band energies (20 atoms, 4×4×4 k-mesh, bands at 12 k-points): 56 s on 4 vCPUs (AMD EPYC).", "Our DFT code, HSE06 single point with band energies (20 atoms, 3×3×3 k-mesh, bands at 3 k-points): 4.8 min on 16 vCPUs (AMD EPYC).", "Our DFT code, r²SCAN single point with band energies (20 atoms, 32 k-points, bands at 4 k-points): 32 s on 4 vCPUs (AMD EPYC).", "Our DFT code, r²SCAN DFPT Γ-point phonons, permittivity and Born charges with their ground state (20 atoms, 5×5×5 k-mesh, further k-points of its own for the field's response): 5.3 min on 16 vCPUs (AMD EPYC).", "pydefect, finite-size charge corrections, 27 runs: 2 to 4 s each on 4 vCPUs, summing to 68 s.", "Our DFT code, HSE06 single point of the perfect supercell for the step to the valence-band top (60 atoms, 1 k-point): 55 s on 16 vCPUs (Intel Xeon).", "Our DFT code, HSE06 single point with band edges for the step to the valence-band top (20 atoms, 64 k-points): 4.0 min on 16 vCPUs (Intel Xeon).", "Its runs, timed or not, include those on the perfect crystal, and the semilocal search for the defect's structures."]}}